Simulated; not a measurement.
{"material": "amorphous SiO₂/largely crystalline HfO₂ with an oxide layer of 50% Ga and 50% Yb", "family": "dipole layers between amorphous silica and largely crystalline hafnia", "design": {"dopant": "Ga", "codopant": "Yb", "share": 50}, "added_cations_1e14_per_cm2": {"Ga": 3.63, "Yb": 3.63}, "method": "Learned potentials made this structure. NEP89 quenched the two films, and PET-MAD relaxed them, and then, with every mass set to 25 u, melted the middle of the stack at 5000 K, held it at 3200 K for 4.5 ps, cooled it to 1400 K in 9 ps and then to 100 K, and relaxed it. r²SCAN in VASP at 420 eV (PAW, Γ point, dipole correction) then relaxed it for up to 12 steps, towards 0.12 eV/Å. Atoms tagged 0 stayed where the potentials put them, and those tagged 2 moved as one body. A threshold shift is the vacuum step of a blank, which is the same stack with a layer of HfO₂, less this stack's. The learned potential is poor for open 4f shells, so it melted Lu in place of Yb, and only the DFT relaxation tells the two apart. There Yb is trivalent, with its 4f electrons held in the core, so their levels are left out of the gap. Our DFT code has no PAW file of Eu, Gd or Yb with 4f in the core, so VASP calculated these cells. The undoped ones are our DFT code's.", "check_against_measurements": "This method missed its check: for six elements, differences between mean shifts were 0.32 V off, where 0.25 was allowed and predicting no change gives 0.44. That supports a large change's direction, and not its size. The other quantities are unchecked. No measured shift was compared for Ga. No measured shift was compared for Yb.", "limits": "There is no silicon channel, gate metal or fixed charge, and the layer was put at the interface by hand. The potentials have no explicit long-range electrostatics. PET-MAD's energies favour large dipoles more than r²SCAN's do, so it probably exaggerates differences between layers. The slab's free faces can set its gap. The melt's height is fixed by an assumed volume for each oxide, which the added thickness mostly repeats.", "note": "This is one small glass. Its step scatters from glass to glass by 0.6 to 1.2 V, depending on the layer, so only the mean of many is a prediction. A state's shares are of its weight inside VASP's PAW spheres, and another division would give other shares.", "zero_of_the_shifts": "The blank only adds HfO₂ to HfO₂, which should shift nothing, yet its vacuum step lies 0.26 ± 0.05 V from that of the stack with no layer, for an unknown cause. So the zero of these shifts is unsure by about that much, and those from the blank were mostly more negative than the measured ones.", "threshold_shift_of_all_cells_V": {"mean": 0.029, "standard_error": 0.077, "cells": 128, "mean_from_the_stack_with_no_layer": 0.294}, "r2SCAN": {"vacuum_step_hafnia_less_silica_eV": -2.021, "slab_gap_eV": 3.846, "highest_filled_state_shares": {"O": 0.96, "Si": 0.01, "Hf": 0.0, "Ga": 0.0, "Yb": 0.03}, "lowest_empty_state_shares": {"O": 0.15, "Si": 0.0, "Hf": 0.78, "Ga": 0.06, "Yb": 0.01}, "threshold_shift_V": 0.725, "largest_force_left_eV_per_angstrom": 0.303, "dopants": {"Ga": {"effective_coordination_number": 4.14, "oxygen_bond_angstrom": 1.891, "share_of_its_oxygens_on_Si": 0.41, "share_of_its_oxygens_on_Hf": 0.53}, "Yb": {"effective_coordination_number": 5.11, "oxygen_bond_angstrom": 2.204, "share_of_its_oxygens_on_Si": 0.52, "share_of_its_oxygens_on_Hf": 0.48}}, "Si_O_Si_bridges": 41, "oxygens_on_one_Si": 14, "O_O_bonds": 0}, "structure_from_the_learned_potentials": {"cell_angstrom": [10.5, 10.5, 29.0], "elements": "O O Si O O O O Si O O O Si O O O Si O Si Si O O O O O O O Si O Si Si O O O Si O O Si O Si O Si O O O O Si O O Si O Si O O O O Si O O Si O O Si Si O O Si Si O Si Si O O O O Hf O O O O O O O O O Hf Hf O Hf Hf O O Hf O Hf O O O Hf O Hf Hf O O O O O O Hf Hf O O O Hf Hf O O Hf O Hf O O Hf O O O Hf O O O O Hf Hf O Hf O O O Hf O O O O Hf Hf O O O O O Ga Yb Yb O O Yb Yb Ga Ga O O Ga O O O", "tags": "10001001100001100100101100100110101011111001100111110011100001001111001122121112221222121112211211212121222122111212121122221221111222112111212111111111111111111111", "positions_angstrom": [[6.621, 9.118, 10.022], [10.329, 9.98, 5.623], [3.38, 1.358, 6.326], [6.757, 5.049, 8.52], [0.541, 9.025, 10.161], [6.169, 8.656, 5.822], [4.841, 9.188, 8.005], [3.695, 7.303, 13.779], [6.887, 4.549, 14.229], [3.032, 5.545, 5.397], [8.821, 7.913, 5.698], [7.364, 7.682, 6.366], [7.902, 3.769, 6.551], [8.827, 7.583, 10.361], [3.702, 2.299, 10.897], [0.332, 0.782, 6.441], [10.494, 8.426, 7.731], [4.248, 2.057, 9.361], [10.331, 9.633, 8.82], [9.469, 2.91, 8.547], [8.805, 4.801, 10.525], [4.723, 3.605, 9.147], [4.73, 6.27, 9.75], [5.216, 0.764, 9.617], [10.488, 4.592, 6.842], [1.016, 7.548, 5.432], [9.897, 3.847, 9.853], [3.54, 8.05, 6.06], [9.413, 3.357, 6.986], [4.796, 7.301, 11.044], [2.856, 4.518, 11.894], [0.295, 0.471, 8.044], [6.543, 7.696, 15.933], [10.304, 8.426, 6.101], [3.622, 7.036, 12.15], [1.853, 0.997, 6.005], [10.26, 7.945, 11.112], [6.216, 7.018, 11.752], [4.148, 3.559, 11.879], [0.673, 2.843, 16.196], [8.844, 9.896, 13.149], [9.912, 2.078, 6.119], [6.963, 6.157, 6.062], [5.633, 4.345, 11.258], [0.747, 4.656, 9.307], [3.625, 4.202, 6.164], [1.872, 6.428, 7.563], [4.433, 6.023, 14.41], [7.916, 8.519, 9.35], [4.281, 8.779, 10.52], [5.548, 4.868, 9.645], [10.376, 2.727, 10.976], [3.558, 1.579, 7.933], [3.666, 2.724, 5.474], [8.543, 6.54, 14.151], [5.193, 9.652, 9.509], [8.527, 3.392, 12.705], [4.324, 0.111, 5.859], [2.386, 6.914, 6.079], [5.187, 4.408, 6.531], [7.48, 7.823, 7.965], [0.237, 3.611, 14.808], [4.714, 9.126, 6.403], [2.556, 3.998, 7.387], [9.846, 8.751, 12.48], [9.722, 2.275, 12.362], [7.99, 3.363, 14.258], [4.581, 3.133, 13.365], [6.7, 4.818, 6.908], [1.29, 4.928, 7.799], [0.806, 4.959, 14.131], [8.777, 9.864, 9.106], [6.421, 5.8, 23.538], [1.17, 8.554, 21.778], [2.646, 2.499, 17.064], [1.162, 5.827, 21.586], [0.705, 4.949, 17.799], [0.893, 10.097, 17.845], [9.158, 4.023, 15.238], [4.674, 8.556, 21.766], [4.673, 0.581, 21.581], [6.421, 0.55, 23.534], [0.486, 6.658, 11.735], [2.918, 5.802, 23.532], [9.923, 9.674, 22.075], [8.169, 1.837, 23.171], [1.441, 2.434, 18.664], [8.169, 7.086, 23.168], [0.954, 0.687, 19.518], [6.55, 1.931, 19.535], [9.775, 1.888, 19.619], [4.67, 1.839, 23.164], [4.669, 3.305, 21.775], [6.391, 8.4, 18.204], [6.213, 4.656, 19.649], [9.92, 8.239, 23.603], [3.202, 3.981, 16.009], [8.176, 0.676, 19.413], [6.418, 8.242, 23.59], [4.841, 0.807, 19.515], [4.67, 7.091, 23.159], [3.159, 0.689, 16.327], [6.418, 2.991, 23.599], [5.007, 10.106, 17.851], [1.166, 3.302, 21.775], [9.918, 5.797, 23.538], [8.176, 8.551, 21.778], [7.684, 6.07, 15.978], [9.916, 4.421, 22.068], [9.917, 2.989, 23.596], [8.239, 9.751, 17.899], [9.887, 4.543, 19.951], [8.177, 5.927, 19.451], [2.917, 4.422, 22.068], [9.875, 9.864, 19.965], [2.924, 8.241, 23.589], [10.076, 8.456, 18.16], [9.924, 0.549, 23.547], [10.036, 3.391, 18.16], [3.054, 5.203, 19.832], [2.918, 2.99, 23.595], [2.923, 9.674, 22.064], [8.176, 0.575, 21.59], [4.672, 5.826, 21.582], [9.838, 7.076, 19.628], [1.169, 1.838, 23.167], [2.925, 0.55, 23.532], [7.732, 1.879, 14.63], [8.276, 4.556, 17.862], [6.453, 9.864, 19.901], [6.502, 3.349, 17.966], [6.42, 4.422, 22.069], [8.167, 3.298, 21.775], [1.167, 7.088, 23.167], [8.232, 2.016, 17.618], [6.551, 7.164, 19.772], [8.168, 5.825, 21.586], [1.174, 5.916, 19.41], [4.214, 2.371, 18.472], [2.938, 10.274, 19.747], [1.166, 0.579, 21.586], [1.569, 7.704, 18.637], [6.427, 9.674, 22.064], [4.88, 4.216, 15.046], [4.414, 8.676, 14.193], [7.33, 9.379, 13.151], [0.19, 2.427, 13.666], [4.494, 7.532, 18.395], [10.296, 7.7, 16.399], [6.205, 8.837, 14.478], [8.313, 0.486, 16.016], [10.424, 7.557, 14.394], [2.076, 7.214, 14.01], [8.073, 7.136, 17.762], [7.685, 5.59, 12.187], [2.939, 9.092, 17.868], [4.983, 0.744, 16.249], [1.791, 5.717, 12.686], [9.139, 0.766, 12.317], [6.356, 10.308, 15.595], [4.785, 6.071, 19.641], [6.073, 4.97, 16.671], [5.601, 2.487, 16.291], [9.471, 9.814, 14.652]]}, "structure_after_r2SCAN": {"cell_angstrom": [10.5, 10.5, 29.0], "elements": "O O Si O O O O Si O O O Si O O O Si O Si Si O O O O O O O Si O Si Si O O O Si O O Si O Si O Si O O O O Si O O Si O Si O O O O Si O O Si O O Si Si O O Si Si O Si Si O O O O Hf O O O O O O O O O Hf Hf O Hf Hf O O Hf O Hf O O O Hf O Hf Hf O O O O O O Hf Hf O O O Hf Hf O O Hf O Hf O O Hf O O O Hf O O O O Hf Hf O Hf O O O Hf O O O O Hf Hf O O O O O Ga Yb Yb O O Yb Yb Ga Ga O O Ga O O O", "tags": "10001001100001100100101100100110101011111001100111110011100001001111001122121112221222121112211211212121222122111212121122221221111222112111212111111111111111111111", "positions_angstrom": [[6.596, 9.083, 10.028], [10.329, 9.98, 5.623], [3.38, 1.358, 6.326], [6.757, 5.049, 8.52], [0.566, 9.003, 10.132], [6.169, 8.656, 5.822], [4.841, 9.188, 8.005], [3.652, 7.376, 13.774], [6.875, 4.642, 14.136], [3.032, 5.545, 5.397], [8.821, 7.913, 5.698], [7.364, 7.682, 6.366], [7.902, 3.769, 6.551], [8.816, 7.58, 10.375], [3.76, 2.28, 10.913], [0.332, 0.782, 6.441], [10.494, 8.426, 7.731], [4.261, 2.051, 9.359], [10.331, 9.633, 8.82], [9.469, 2.91, 8.547], [8.812, 4.834, 10.464], [4.723, 3.605, 9.147], [4.706, 6.276, 9.749], [5.233, 0.756, 9.6], [10.488, 4.592, 6.842], [1.016, 7.548, 5.432], [9.906, 3.871, 9.823], [3.54, 8.05, 6.06], [9.413, 3.357, 6.986], [4.698, 7.308, 11.045], [2.877, 4.49, 11.836], [0.295, 0.471, 8.044], [6.62, 7.722, 15.697], [10.304, 8.426, 6.101], [3.476, 7.04, 12.136], [1.853, 0.997, 6.005], [10.27, 7.947, 11.085], [6.081, 7.072, 11.831], [4.187, 3.557, 11.881], [0.61, 2.833, 16.059], [8.893, 9.933, 13.082], [9.912, 2.078, 6.119], [6.963, 6.157, 6.062], [5.656, 4.365, 11.238], [0.761, 4.674, 9.306], [3.625, 4.202, 6.164], [1.872, 6.428, 7.563], [4.375, 6.086, 14.398], [7.903, 8.515, 9.354], [4.229, 8.792, 10.514], [5.534, 4.876, 9.628], [10.404, 2.756, 10.923], [3.558, 1.579, 7.933], [3.666, 2.724, 5.474], [8.542, 6.571, 13.86], [5.18, 9.645, 9.512], [8.497, 3.409, 12.62], [4.324, 0.111, 5.859], [2.386, 6.914, 6.079], [5.187, 4.408, 6.531], [7.48, 7.823, 7.965], [0.242, 3.708, 14.729], [4.714, 9.126, 6.403], [2.556, 3.998, 7.387], [9.896, 8.806, 12.423], [9.732, 2.336, 12.303], [7.977, 3.462, 14.174], [4.616, 3.193, 13.384], [6.7, 4.818, 6.908], [1.29, 4.928, 7.799], [0.864, 5.066, 14.096], [8.777, 9.856, 9.129], [6.313, 5.694, 23.357], [1.062, 8.448, 21.596], [2.536, 2.492, 16.927], [1.054, 5.72, 21.405], [0.742, 4.735, 17.712], [0.703, 9.899, 17.621], [9.166, 4.174, 15.1], [4.566, 8.45, 21.584], [4.565, 0.475, 21.399], [6.313, 0.444, 23.352], [0.493, 6.693, 11.781], [2.81, 5.696, 23.351], [9.815, 9.568, 21.894], [8.061, 1.731, 22.989], [1.262, 2.185, 18.46], [8.061, 6.98, 22.986], [0.824, 0.473, 19.324], [6.407, 1.777, 19.238], [9.677, 1.724, 19.55], [4.562, 1.733, 22.983], [4.561, 3.199, 21.594], [6.23, 8.338, 18.119], [6.193, 4.518, 19.523], [9.812, 8.133, 23.421], [3.213, 4.023, 16.002], [8.064, 0.58, 19.253], [6.31, 8.135, 23.408], [4.687, 0.703, 19.326], [4.562, 6.985, 22.978], [3.044, 0.708, 16.14], [6.31, 2.885, 23.418], [4.866, 10.018, 17.659], [1.058, 3.196, 21.593], [9.81, 5.691, 23.357], [8.068, 8.445, 21.596], [7.848, 6.191, 15.78], [9.808, 4.315, 21.886], [9.809, 2.883, 23.414], [8.12, 9.691, 17.726], [9.828, 4.452, 19.817], [8.034, 5.845, 19.318], [2.809, 4.316, 21.886], [9.748, 9.686, 19.778], [2.816, 8.135, 23.408], [9.875, 8.279, 17.936], [9.816, 0.443, 23.365], [9.978, 3.248, 18.113], [2.954, 5.153, 19.669], [2.81, 2.884, 23.413], [2.815, 9.568, 21.882], [8.068, 0.469, 21.408], [4.564, 5.72, 21.401], [9.746, 6.962, 19.43], [1.061, 1.732, 22.985], [2.817, 0.444, 23.35], [7.739, 2.006, 14.655], [8.303, 4.502, 17.782], [6.351, 9.733, 19.74], [6.579, 3.332, 17.794], [6.312, 4.316, 21.888], [8.059, 3.192, 21.594], [1.059, 6.982, 22.985], [8.249, 1.962, 17.508], [6.336, 7.035, 19.667], [8.06, 5.719, 21.404], [1.074, 5.831, 19.229], [3.867, 2.198, 18.462], [2.788, 10.062, 19.568], [1.058, 0.473, 21.404], [1.373, 7.517, 18.195], [6.319, 9.568, 21.883], [4.882, 4.305, 15.053], [4.414, 8.752, 14.055], [7.368, 9.477, 13.008], [0.22, 2.56, 13.565], [4.346, 7.467, 18.204], [9.714, 7.257, 16.182], [6.217, 8.873, 14.283], [8.232, 0.47, 15.9], [10.41, 7.499, 14.223], [2.064, 7.373, 14.102], [7.857, 7.125, 17.759], [7.603, 5.604, 12.074], [2.799, 8.98, 17.628], [4.87, 0.721, 16.072], [1.87, 5.743, 12.618], [9.203, 0.815, 12.298], [6.288, 10.37, 15.399], [4.676, 5.985, 19.466], [6.176, 4.968, 16.568], [5.491, 2.469, 16.294], [9.461, 9.791, 14.611]]}, "run_times": ["melt and quench of 2 cells with the learned potential PET-MAD, 64 runs (164 atoms): 2,583 to 5,877 s each on 4 vCPUs (AMD EPYC, Intel Xeon).", "r²SCAN relaxation in VASP, 128 runs (164 atoms): 961 to 6,635 s each on 16 vCPUs (AMD EPYC, Intel Xeon).", "HSE06 single point in VASP, 4 runs (164 atoms): 1,147 to 1,885 s each on 16 vCPUs (AMD EPYC, Intel Xeon)."]}